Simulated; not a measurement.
{"formula": "MnRh6Ga5", "space_group": "Cmmm", "property": "Bader charges", "method": {"name": "r²SCAN, with Bader's analysis of the density", "program": "our DFT code", "known_error": "In our tests on over 100 crystals, our DFT code's and VASP's mean charges of an element differed by 0.01 e in the median, and by about 0.3 e at most, in perchlorates, where our DFT code's match a calculation with all the electrons."}, "notes": ["Sites are numbered by element in the order of the structure's list, and are given only where an element's atoms differ by 0.05 e or more.", "A Bader charge is not an oxidation state: in a salt it's usually smaller, and in an alloy it also counts how the atoms share the space.", "Our own script averages the atoms' charges, and gives any maximum of the density on a bond between two like atoms of a non-metal or metalloid to those atoms.", "Electrons between the atoms, as in an electride, count as an atom's unless the density has a maximum there.", "The remaining notes are on the crystal's structure and ground state.", "r²SCAN can give a metal moments that are too large, or that the real one lacks, and can choose the wrong order."], "structure": {"cell": {"a": 4.248, "b": 12.748, "c": 6.016}, "sites": [["Mn", "2a", 0, 0, 0], ["Rh", "4l", 0, 0.5, 0.258], ["Rh", "8n", 0, 0.1697, 0.2515], ["Ga", "2d", 0, 0, 0.5], ["Ga", "4i", 0, 0.3384, 0], ["Ga", "4j", 0, 0.3336, 0.5]], "relaxed_in": "r²SCAN", "starting_structure": "a calculated one from the Alexandria database"}, "values": {"mean_charges_e": {"Mn": 0.89, "Rh": -0.69, "Ga": 0.65}, "charges_of_unlike_sites_e": {"Ga1": 0.64, "Ga2": 0.62, "Ga3": 0.68}, "mean_basin_volumes_Å3": {"Mn": 10.0, "Rh": 16.4, "Ga": 10.9}}, "ground_state": {"method": "r²SCAN", "program": "our DFT code", "energy_above_hull_meV_per_atom": 0, "magnetic_order": "ferromagnetic"}, "run_times": {"this_property": ["Our DFT code, r²SCAN single point with Bader charges (12 atoms, 640 k-points, spin-polarised): 57 s on 16 vCPUs (AMD EPYC)."]}}